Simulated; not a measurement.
{"formula": "CsRb2IrH6", "space_group": "Fm-3m", "property": "relaxed structure and formation energy", "method": {"name": "r²SCAN", "program": "dft", "known_error": "On compounds other than oxides and halides in our tests, it missed measured formation enthalpies by 0.06 eV per atom and volumes by 1.6% on average. Its competing phases and elements may have used any of our builds. Put on one zero, their energies agreed within 0.13 meV per atom in nine of ten, but about one magnetic run in fifty ended in another state."}, "notes": ["A learned potential took the relaxation's first steps, and DFT finished it. No distortion of lower symmetry was looked for, except any that an order of spins or orbitals brings, so the crystal may be unstable against one.", "The values with spin–orbit coupling rest on a further run, with no atom moved. All the others leave it out.", "The hull is built from a list of measured and predicted phases of these elements, in the same method. Most of those were relaxed by a learned potential and then loosely by DFT, which in a few left the potential's cell as it was.", "In our tests the cohesive energies of 22 transition metals missed by 0.4 eV per atom on average, and a compound carries its elements' errors in proportion.", "The formation energy leaves out zero-point energy, which matters with so much hydrogen.", "The formation energy is relative to bcc Cs, bcc Rb, fcc Ir and H₂ molecules.", "Our list of phases has no other structure of this formula, so none was compared.", "The gap in r²SCAN is typically 20 to 30% too narrow, by our tests.", "With spin–orbit coupling a gap in r²SCAN is usually too narrow, so it needn't be nearer the real one than the gap without."], "values": {"formation_energy_eV_per_atom": -0.428, "energy_above_hull_meV_per_atom": 16, "cohesive_energy_eV_per_atom": 2.76, "band_gap_eV": 3.78, "gap_is_direct": true, "least_direct_gap_eV": 3.78, "density_g_per_cm3": 4.78, "volume_Å3_per_atom": 17.45, "magnetic_order": "none", "formation_energy_with_spin_orbit_eV_per_atom": -0.427, "band_gap_with_spin_orbit_eV": 3.4, "least_direct_gap_with_spin_orbit_eV": 3.44, "dimensions_of_bonding": 3, "is_polar": false, "nearest_neighbours_Å": {"Ir–H": 1.67, "Cs–H": 2.77, "Rb–H": 3.18}, "neighbours": {"Cs": "6 H at 2.77 Å [CsH₆ octahedron]", "Rb": "12 H at 3.18 Å [distorted RbH₁₂ cuboctahedron]", "Ir": "6 H at 1.67 Å [IrH₆ octahedron]", "H": "1 Ir at 1.67 Å, 1 Cs at 2.77 Å and 4 Rb at 3.18 Å"}, "shortest_distances_of_other_pairs_Å": {"Cs–Rb": 3.84, "Rb–Ir": 3.84}, "lowest_mixture_of_other_formulas": [{"formula": "Rb3IrH6", "space_group": "Fm-3m", "share_of_atoms": 0.5, "formation_energy_eV_per_atom": -0.444, "structure_is_from": "OQMD"}, {"formula": "Cs2RbIrH6", "space_group": "Fm-3m", "share_of_atoms": 0.5, "formation_energy_eV_per_atom": -0.443, "structure_is_from": "Alexandria"}], "energy_above_that_mixture_meV_per_atom": 16}, "structure": {"cell": {"a": 8.871}, "sites": [["Cs", "4a", 0, 0, 0], ["Rb", "8c", 0.25, 0.25, 0.25], ["Ir", "4b", 0.5, 0.5, 0.5], ["H", "24e", 0.3117, 0, 0]], "relaxed_in": "r²SCAN", "before_relaxation": {"source": "a calculated one from the Alexandria database", "space_group": "Fm-3m", "cell": {"a": 8.874}, "sites": [["Cs", "4a", 0, 0, 0], ["Rb", "8c", 0.25, 0.25, 0.25], ["Ir", "4b", 0.5, 0.5, 0.5], ["H", "24e", 0.31, 0, 0]]}}, "notes_on_the_results": {"notes": ["No moments survive from a start with parallel spins.", "The band gap is direct, at X. The valence bands are as high at W, to within 0.01 eV."]}, "run_times": {"relaxation_and_ground_state": ["The learned potential PET-MAD, first guess at the structure, which DFT may not use (10 atoms): 13 s on 4 vCPUs (Intel Xeon).", "r²SCAN single point, 3 runs (10 atoms): from 5 s (4×4×4 k-mesh) to 8 s (4×4×4 k-mesh, spin-polarised) on 4 vCPUs (Intel Xeon), summing to 20 s.", "r²SCAN relaxation (10 atoms, 4×4×4 k-mesh, 4 steps): 7 s on 4 vCPUs (Intel Xeon).", "r²SCAN single point with band energies, 2 runs (10 atoms, 4×4×4 k-mesh): 6 s (bands at 25 k-points) and 8 s (bands at 33 k-points) on 4 vCPUs (Intel Xeon).", "r²SCAN+SOC single point with band energies (10 atoms, 4×4×4 k-mesh, bands at 9 k-points): 10 s on 4 vCPUs (Intel Xeon).", "r²SCAN+SOC single point with band energies (10 atoms, 4×4×4 k-mesh, with a search for the band edges over many further k-points): 6 s on 16 vCPUs (Intel Xeon).", "Together these used 5.9 vCPU-minutes."]}}